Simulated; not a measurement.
{"formula": "Ru3PdAl4", "space_group": "Pmmm", "property": "Bader charges", "method": {"name": "r²SCAN, with Bader's analysis of the density", "program": "our DFT code", "known_error": "In our tests on over 100 crystals, our DFT code's and VASP's mean charges of an element differed by 0.01 e in the median, and by about 0.3 e at most, in perchlorates, where our DFT code's match a calculation with all the electrons."}, "notes": ["Sites are numbered by element in the order of the structure's list, and are given only where an element's atoms differ by 0.05 e or more.", "A Bader charge is not an oxidation state: in a salt it's usually smaller, and in an alloy it also counts how the atoms share the space.", "Our own script averages the atoms' charges, and gives any maximum of the density on a bond between two like atoms of a non-metal or metalloid to those atoms.", "Electrons between the atoms, as in an electride, count as an atom's unless the density has a maximum there."], "structure": {"cell": {"a": 3.034, "b": 4.195, "c": 8.427}, "sites": [["Ru", "1a", 0, 0, 0], ["Ru", "2r", 0, 0.5, 0.2567], ["Pd", "1c", 0, 0, 0.5], ["Al", "1f", 0.5, 0.5, 0], ["Al", "1h", 0.5, 0.5, 0.5], ["Al", "2s", 0.5, 0, 0.2403]], "relaxed_in": "r²SCAN", "starting_structure": "a calculated one from the Alexandria database"}, "values": {"mean_charges_e": {"Ru": -2.2, "Pd": -1.54, "Al": 2.04}, "charges_of_unlike_sites_e": {"Ru1": -2.32, "Ru2": -2.14}, "mean_basin_volumes_Å3": {"Ru": 22.2, "Pd": 19.9, "Al": 5.2}}, "ground_state": {"method": "r²SCAN", "program": "our DFT code", "energy_above_hull_meV_per_atom": 5, "magnetic_order": "none"}, "run_times": {"this_property": ["Our DFT code, r²SCAN single point with Bader charges (8 atoms, 800 k-points): 29 s on 4 vCPUs (AMD EPYC)."]}}